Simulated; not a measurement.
{"formula": "SrGeO3", "space_group": "C2/c", "property": "electronic permittivity and Born charges", "method": {"name": "HSE06 perturbation theory, with the ions held, on the structure from r²SCAN", "program": "dft", "known_error": "In our tests of HSE06 on 19 crystals without moments, the electronic permittivity was typically 2% from the measured one, and at worst 35% too low."}, "notes": ["The indices and the reflectance, at normal incidence, hold well below the gap and above the vibrations, and the polarisability is by Clausius and Mossotti's relation. A single permittivity is a mean over directions, and the single index and the reflectance follow from the mean electronic permittivity. The principal indices are listed lowest first, and the birefringence is their spread.", "Tensors have x along a and y in the plane of a and b, and a Born tensor is that of the atom at its site's listed position, with a row for each direction of the field. An element's sites are numbered in the structure's order.", "The structure's stability wasn't tested in HSE06.", "The remaining notes are on the crystal's structure and ground state.", "The gap in r²SCAN is typically 20 to 30% too narrow, by our tests."], "values": {"electronic_permittivity": 2.78, "refractive_index": 1.67, "principal_refractive_indices": [1.642, 1.642, 1.713], "birefringence": 0.07, "reflectance_below_the_gap": 0.062, "electronic_polarisability_Å3_per_formula_unit": 7.09, "electronic_permittivity_tensor": [[2.7, 0, 0.01], [0, 2.7, 0], [0.01, 0, 2.93]], "born_charges_e": [{"site": "Sr1", "mean": 2.47, "tensor": [[2.63, -0.29, 0.12], [-0.3, 2.26, -0.06], [-0.05, 0.04, 2.51]]}, {"site": "Sr2", "mean": 2.47, "tensor": [[2.35, -0.15, -0.03], [-0.15, 2.53, -0.03], [0.05, 0.02, 2.53]]}, {"site": "Ge1", "mean": 2.96, "tensor": [[2.77, 0, 0], [0, 3.01, 0], [0, 0, 3.1]]}, {"site": "Ge2", "mean": 2.97, "tensor": [[2.95, -0.1, -0.02], [-0.1, 2.83, 0], [-0.01, 0, 3.12]]}, {"site": "O1", "mean": -1.85, "tensor": [[-2.72, 0, 0.03], [0, -1.28, 0], [0.02, 0, -1.54]]}, {"site": "O2", "mean": -1.79, "tensor": [[-1.43, 0.02, -0.02], [-0.01, -1.92, 0.54], [-0.02, 0.34, -2.02]]}, {"site": "O3", "mean": -1.85, "tensor": [[-1.64, -0.62, 0.01], [-0.62, -2.36, 0.01], [0.01, 0.01, -1.54]]}, {"site": "O4", "mean": -1.8, "tensor": [[-1.76, 0.2, 0.46], [0.2, -1.53, -0.27], [0.29, -0.17, -2.09]]}, {"site": "O5", "mean": -1.79, "tensor": [[-1.8, 0.23, -0.49], [0.2, -1.54, 0.28], [-0.3, 0.18, -2.03]]}]}, "structure": {"cell": {"a": 12.562, "b": 7.273, "c": 11.265, "beta": 111.34}, "sites": [["Sr", "4c", 0.25, 0.25, 0], ["Sr", "8f", 0.0858, 0.2437, 0.4993], ["Ge", "4e", 0, 0.8433, 0.25], ["Ge", "8f", 0.1295, 0.4525, 0.2463], ["O", "4e", 0, 0.3504, 0.25], ["O", "8f", 0.0506, 0.0612, 0.899], ["O", "8f", 0.1161, 0.3011, 0.7486], ["O", "8f", 0.1251, 0.4066, 0.0951], ["O", "8f", 0.2276, 0.4038, 0.3944]], "relaxed_in": "r²SCAN", "starting_structure": "a measured one from the Crystallography Open Database"}, "ground_state": {"method": "r²SCAN", "program": "dft", "energy_above_hull_meV_per_atom": 0, "magnetic_order": "none"}, "notes_on_the_results": {"notes": ["The field's k-mesh was a little too coarse. So the response is corrected by two thirds of the change that r²SCAN shows from that mesh to a converged one, since HSE06's electronic permittivity changed by about that share in our tests. Uncorrected, its mean is 2.77."]}, "run_times": {"this_property": ["HSE06 single point (30 atoms, 9 k-points): 1.7 min on 16 vCPUs (AMD EPYC).", "HSE06 DFPT permittivity and Born charges with their ground state (30 atoms, 9 k-points): 19 min on 16 vCPUs (Intel Xeon).", "r²SCAN DFPT permittivity and Born charges with their ground state, 2 runs (30 atoms): 2.0 min (9 k-points) and 8.4 min (24 k-points, 96-point k-mesh for the field's response in a reduced basis) on 16 vCPUs.", "Together these used 8.4 vCPU-hours."]}}